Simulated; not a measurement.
{"formula": "Ca2CuFeO3Se", "space_group": "P4/nmm", "property": "thermal expansion", "method": {"name": "harmonic phonons by finite displacements in r²SCAN", "program": "Our DFT code for the forces and phonopy 4.13 for the interpolation, with our own scripts for the force constants and sums", "known_error": "In our tests of r²SCAN, 11 of 136 crystals with a measured structure had an imaginary mode, and in 7 crystals whose lowest mode was at 20i to 73i cm⁻¹, VASP's lay within 9 cm⁻¹ of it."}, "notes": ["Its magnetic state has less symmetry than its space group, as has any distortion that comes with it, which can split modes, and where it makes two kinds of one named point, the softer is listed.", "The remaining notes are on the crystal's structure and ground state.", "r²SCAN can choose the wrong magnetic order, or give one to a crystal that really has none."], "caution": "Some of these results are doubtful; see the notes after them.", "values": {"mean_linear_expansion_at_300_K_1e-6_per_K": null}, "structure": {"origin_choice": 2, "cell": {"a": 3.835, "c": 15.341}, "sites": [["Ca", "2c", 0.25, 0.25, 0.199], ["Ca", "2c", 0.25, 0.25, 0.4158], ["Cu", "2a", 0.75, 0.25, 0], ["Fe", "2c", 0.25, 0.25, 0.6836], ["O", "2c", 0.25, 0.25, 0.5608], ["O", "4f", 0.75, 0.25, 0.2947], ["Se", "2c", 0.25, 0.25, 0.896]], "relaxed_in": "r²SCAN", "starting_structure": "a calculated one from the Open Quantum Materials Database"}, "ground_state": {"method": "r²SCAN", "program": "our DFT code", "energy_above_hull_meV_per_atom": 11, "magnetic_order": "antiferromagnetic"}, "notes_on_the_results": {"notes": ["No expansion was calculated, since the quasi-harmonic approximation needs every phonon to be real.", "There are imaginary modes at 6 of the 10 wavevectors that were calculated. The lowest calculated mode is 106i cm⁻¹ at M. It has 69% of its kinetic energy on O and 30% on Ca, and moves the atoms mostly perpendicular to c. O moves furthest. So the crystal would distort at 0 K, unless zero-point motion prevents it. Heat can make such a structure stable, which harmonic phonons can't show.", "The remaining notes are on the crystal's structure and ground state.", "Without a U, the gap in r²SCAN of a compound with moments on an open d shell can be several times too narrow."]}, "run_times": {"this_property": ["Our DFT code, r²SCAN single point, 65 runs (spin-polarised): from 1.9 min (32 atoms, 128 k-points) to 8.3 min (64 atoms, 64 k-points) on 16 vCPUs (AMD EPYC), summing to 5.5 h.", "Our DFT code, r²SCAN single point, 32 runs (64 atoms, 64 k-points, spin-polarised): 4.3 to 7.3 min each on 16 vCPUs, summing to 2.9 h.", "Our DFT code, PBEsol+U single point (32 atoms, 18 k-points, spin-polarised): 29 s on 4 vCPUs (AMD EPYC).", "Our DFT code, PBEsol+U single point, 2 runs (32 atoms, spin-polarised): 31 s (100 k-points) and 40 s (128 k-points) on 16 vCPUs (AMD EPYC).", "Our DFT code, PBEsol+U relaxation (32 atoms, 50 k-points, spin-polarised, 6 steps): 40 s on 16 vCPUs (AMD EPYC).", "Our DFT code, PBEsol+U single point with band energies, 5 runs (32 atoms, 100 k-points, spin-polarised): from 36 s (bands at 12 k-points) to 72 s (bands at 66 k-points) on 16 vCPUs (AMD EPYC), summing to 4.1 min.", "Our DFT code, PBEsol+U DFPT permittivity and Born charges with their ground state (32 atoms, 100 k-points, 400-point k-mesh for the field's response in a reduced basis, spin-polarised): 12 min on 32 vCPUs (AMD EPYC).", "phonopy, phonon spectrum and thermal properties from given force constants (16 atoms): 4 s on 4 vCPUs (AMD EPYC).", "phonopy, phonon density of states from given force constants (16 atoms): 2 s on 4 vCPUs (AMD EPYC).", "Together these used 142 vCPU-hours."]}}